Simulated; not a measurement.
{"formula": "NiGaAlO4", "space_group": "Imma", "property": "electronic permittivity and Born charges", "method": {"name": "HSE06 perturbation theory, with the ions held, on the structure from r²SCAN+U (U = 2.4 eV on Ni), in its magnetic order", "program": "dft", "known_error": "In our tests of HSE06 on 15 magnetic insulators, beside four in which it gave no value or didn't finish, the electronic permittivity was typically 6% from the measured one, and no crystal's mean error was much over 10%, except in two compounds of Eu, whose values were 20 and 51% too high."}, "notes": ["The indices and the reflectance, at normal incidence, hold well below the gap and above the vibrations, and the polarisability is by Clausius and Mossotti's relation. A single permittivity is a mean over directions, and the single index and the reflectance follow from the mean electronic permittivity. The principal indices are listed lowest first, and the birefringence is their spread.", "Tensors have x along a and y in the plane of a and b, and a Born tensor is that of the atom at its site's listed position, with a row for each direction of the field. An element's sites are numbered in the structure's order.", "The structure's stability wasn't tested in HSE06.", "The remaining notes are on the crystal's structure and ground state.", "In our tests on oxides of divalent Mn or Ni, the gap in r²SCAN with a U was mostly too narrow, by up to 1.8 eV.", "r²SCAN+U can choose the wrong magnetic order, or give one to a crystal that really has none."], "values": {"electronic_permittivity": 3.63, "refractive_index": 1.9, "principal_refractive_indices": [1.901, 1.905, 1.907], "birefringence": 0.006, "reflectance_below_the_gap": 0.097, "electronic_polarisability_Å3_per_formula_unit": 7.54, "electronic_permittivity_tensor": [[3.64, 0, 0], [0, 3.63, 0], [0, 0, 3.62]], "born_charges_e": [{"site": "Ni", "mean": 1.9, "tensor": [[1.95, 0, 0.12], [0, 1.94, 0], [0.1, 0, 1.82]]}, {"site": "Ga", "mean": 3.0, "tensor": [[2.97, 0, 0], [0, 3.02, 0], [0, 0, 3.0]]}, {"site": "Al", "mean": 3.09, "tensor": [[3.0, 0, 0], [0, 3.12, 0.1], [0, 0.1, 3.14]]}, {"site": "O1", "mean": -1.97, "tensor": [[-1.74, 0, 0], [0, -2.22, 0.32], [0, 0.22, -1.95]]}, {"site": "O2", "mean": -2.02, "tensor": [[-2.22, 0, 0.28], [0, -1.82, 0], [0.34, 0, -2.03]]}]}, "structure": {"cell": {"a": 5.703, "b": 5.795, "c": 8.182}, "sites": [["Ni", "4c", 0.25, 0.25, 0.25], ["Ga", "4e", 0, 0.25, 0.6332], ["Al", "4a", 0, 0, 0], ["O", "8h", 0, 0.0043, 0.23], ["O", "8i", 0.2283, 0.25, 0.9989]], "relaxed_in": "r²SCAN+U (U = 2.4 eV on Ni)", "starting_structure": "a calculated one, made by putting other elements into a structure from the Materials Project or the Crystallography Open Database and relaxing it with the learned potential PET-OMat"}, "ground_state": {"method": "r²SCAN+U", "program": "dft", "energy_above_hull_meV_per_atom": 0, "magnetic_order": "antiferromagnetic"}, "run_times": {"this_property": ["HSE06 single point (28 atoms, 3×3×3 k-mesh, spin-polarised): 27 s on 16 vCPUs (AMD EPYC).", "HSE06 DFPT permittivity and Born charges with their ground state (28 atoms, 3×3×3 k-mesh, further k-points of its own for the field's response, spin-polarised): 3.2 min on 32 vCPUs (AMD EPYC).", "Together these used 1.8 vCPU-hours."]}}